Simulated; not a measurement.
{"material": "amorphous Ti₂Y₂O₇ on GaN", "family": "amorphous insulators on GaN and silicon carbide", "design": {"channel": "GaN", "host": "Y", "guest": "Ti", "share": 0.5, "nitrogen": 0}, "what": "one periodic stack of amorphous Ti₂Y₂O₇ and GaN(0001), with two interfaces", "formula": "Ga120Ti20Y20H18N120O79", "method": "Quenched from the melt with the learned potential PET-MAD, and partly relaxed in r²SCAN with the channel's inner planes held. The barriers use this stack's line-up, HSE06 edges for the channel, and dielectric-dependent PBE0 edges for the vibrating glass. The channel is two mirrored halves, whose backs are capped with hydrogen and face each other across a gap.", "check_against_measurements": {"summary": "Barriers for holes were compared with 18 photoemission values from three groups, mostly of simple oxides on GaN. A change of insulator within one group's values was 0.63 eV off, against 1.03 eV for predicting no change, but among the metal oxides alone it was hardly better than predicting no change. Barriers for electrons failed the same check (1.6 eV off, no better than no change), and oxynitrides, the interface's own dipole and the other properties are unchecked.", "properties": {"barrier for holes": {"bar": "missed, with an error in a change of 0.63 eV, where 0.5 was allowed and predicting no change gives 1.03", "least_change_taken_as_resolved": "0.65 eV"}}, "failed": {"barrier for electrons": "an error in a change of 1.63 eV, against a bar of 0.50 and 1.60 for predicting no change"}}, "known_limit": "Against 12 measured cases on GaN and SiC, ten of this method's conduction edges were within about 0.8 eV, as often high as low. MgO's was about 3 eV too low, and that of an oxide of Al and Ti 1.5 eV too high. So a change in the barrier for electrons between insulators was no better than predicting none.", "caveats": ["By our own rule, a cell is partly crystallised if its cations' strongest Bragg peak is over half a perfect crystal's. Glassy ones have 0.15 to 0.4 of it, and some lie between.", "The hybrid's gaps of these glasses can miss those of real films by about 2 eV either way. Silica's is 9.9 eV against a measured 8.9 (Afanas'ev and Stesmans, 2000), and MgO's barriers on GaN are 2.3 eV for holes and 0.1 for electrons, against a measured 1.2 and 2.8 (Supardan and colleagues, 2019)."], "against_photoemission": "This very pair wasn't compared. In the check's TiO₂ on GaN, the insulator's conduction edge over the channel's valence edge is 0.53 eV above one group's measured value, and the barrier for holes is 0.34 eV above one group's measured value. This design may miss by another amount.", "quench_ps": 14.4, "partly_crystallised": false, "strongest_bragg_peak_of_the_cations": 0.35, "barriers_ev": {"electrons": 0.769, "holes": 1.299}, "r2scan_gap_at_one_k_point_ev": 2.296, "largest_force_left_ev_angstrom": 0.037, "structure_from_learned_potential": {"lattice_angstrom": [[9.567, 5.524, 0.0], [-9.567, 5.524, 0.0], [0.0, 0.0, 45.061]], "sites_fractional": [["Ga", 0.0011, 0.5017, 0.624], ["Ga", 0.1649, 0.8341, 0.6227], ["Ga", 0.004, 0.0029, 0.6224], ["Ga", 0.1665, 0.3373, 0.6221], ["Ga", 0.3344, 0.6705, 0.6245], ["Ga", 0.3381, 0.1798, 0.6196], ["Ga", 0.5022, 0.5056, 0.6228], ["Ga", 0.6731, 0.8407, 0.623], ["Ga", 0.4934, 0.0052, 0.6251], ["Ga", 0.6727, 0.3351, 0.6228], ["Ga", 0.831, 0.6634, 0.6252], ["Ga", 0.8325, 0.1674, 0.623], ["N", 0.1673, 0.6678, 0.6091], ["N", 0.3298, 0.005, 0.6084], ["N", 0.1661, 0.1714, 0.6075], ["N", 0.3333, 0.5038, 0.6085], ["N", 0.502, 0.8398, 0.6104], ["N", 0.5098, 0.3426, 0.608], ["N", 0.6692, 0.6713, 0.6093], ["N", 0.8379, 0.005, 0.6083], ["N", 0.6649, 0.164, 0.6089], ["N", 0.8376, 0.5027, 0.6084], ["N", 0.9963, 0.8314, 0.6094], ["N", 0.9986, 0.3347, 0.6091], ["Ga", 0.1667, 0.6663, 0.5656], ["Ga", 0.3331, 0.0001, 0.5651], ["Ga", 0.1659, 0.1671, 0.5645], ["Ga", 0.3334, 0.5009, 0.5653], ["Ga", 0.5002, 0.8344, 0.5662], ["Ga", 0.5024, 0.3353, 0.5648], ["Ga", 0.6676, 0.6674, 0.5657], ["Ga", 0.8339, 0.0007, 0.5651], ["Ga", 0.6661, 0.1658, 0.5655], ["Ga", 0.8343, 0.5007, 0.5654], ["Ga", 0.999, 0.8323, 0.5657], ["Ga", 0.9996, 0.3336, 0.5654], ["N", 0.0, 0.5, 0.5508], ["N", 0.1667, 0.8333, 0.5508], ["N", 0.0, 0.0, 0.5508], ["N", 0.1667, 0.3333, 0.5508], ["N", 0.3333, 0.6667, 0.5508], ["N", 0.3333, 0.1667, 0.5508], ["N", 0.5, 0.5, 0.5508], ["N", 0.6667, 0.8333, 0.5508], ["N", 0.5, 0.0, 0.5508], ["N", 0.6667, 0.3333, 0.5508], ["N", 0.8333, 0.6667, 0.5508], ["N", 0.8333, 0.1667, 0.5508], ["Ga", 0.0, 0.5, 0.5074], ["Ga", 0.1667, 0.8333, 0.5074], ["Ga", 0.0, 0.0, 0.5074], ["Ga", 0.1667, 0.3333, 0.5074], ["Ga", 0.3333, 0.6667, 0.5074], ["Ga", 0.3333, 0.1667, 0.5074], ["Ga", 0.5, 0.5, 0.5074], ["Ga", 0.6667, 0.8333, 0.5074], ["Ga", 0.5, 0.0, 0.5074], ["Ga", 0.6667, 0.3333, 0.5074], ["Ga", 0.8333, 0.6667, 0.5074], ["Ga", 0.8333, 0.1667, 0.5074], ["N", 0.1667, 0.6667, 0.4932], ["N", 0.3333, 1.0, 0.4932], ["N", 0.1667, 0.1667, 0.4932], ["N", 0.3333, 0.5, 0.4932], ["N", 0.5, 0.8333, 0.4932], ["N", 0.5, 0.3333, 0.4932], ["N", 0.6667, 0.6667, 0.4932], ["N", 0.8333, 1.0, 0.4932], ["N", 0.6667, 0.1667, 0.4932], ["N", 0.8333, 0.5, 0.4932], ["N", 0.0, 0.8333, 0.4932], ["N", 1.0, 0.3333, 0.4932], ["Ga", 0.1667, 0.6667, 0.4497], ["Ga", 0.3333, 1.0, 0.4497], ["Ga", 0.1667, 0.1667, 0.4497], ["Ga", 0.3333, 0.5, 0.4497], ["Ga", 0.5, 0.8333, 0.4497], ["Ga", 0.5, 0.3333, 0.4497], ["Ga", 0.6667, 0.6667, 0.4497], ["Ga", 0.8333, 1.0, 0.4497], ["Ga", 0.6667, 0.1667, 0.4497], ["Ga", 0.8333, 0.5, 0.4497], ["Ga", 0.0, 0.8333, 0.4497], ["Ga", 1.0, 0.3333, 0.4497], ["N", 0.0, 0.5, 0.4355], ["N", 0.1667, 0.8333, 0.4355], ["N", 0.0, 0.0, 0.4355], ["N", 0.1667, 0.3333, 0.4355], ["N", 0.3333, 0.6667, 0.4355], ["N", 0.3333, 0.1667, 0.4355], ["N", 0.5, 0.5, 0.4355], ["N", 0.6667, 0.8333, 0.4355], ["N", 0.5, 0.0, 0.4355], ["N", 0.6667, 0.3333, 0.4355], ["N", 0.8333, 0.6667, 0.4355], ["N", 0.8333, 0.1667, 0.4355], ["Ga", 0.0, 0.5, 0.3921], ["Ga", 0.1667, 0.8333, 0.3921], ["Ga", 0.0, 0.0, 0.3921], ["Ga", 0.1667, 0.3333, 0.3921], ["Ga", 0.3333, 0.6667, 0.3921], ["Ga", 0.3333, 0.1667, 0.3921], ["Ga", 0.5, 0.5, 0.3921], ["Ga", 0.6667, 0.8333, 0.3921], ["Ga", 0.5, 0.0, 0.3921], ["Ga", 0.6667, 0.3333, 0.3921], ["Ga", 0.8333, 0.6667, 0.3921], ["Ga", 0.8333, 0.1667, 0.3921], ["N", 0.1667, 0.6667, 0.3779], ["N", 0.3333, 1.0, 0.3779], ["N", 0.1667, 0.1667, 0.3779], ["N", 0.3333, 0.5, 0.3779], ["N", 0.5, 0.8333, 0.3779], ["N", 0.5, 0.3333, 0.3779], ["N", 0.6667, 0.6667, 0.3779], ["N", 0.8333, 1.0, 0.3779], ["N", 0.6667, 0.1667, 0.3779], ["N", 0.8333, 0.5, 0.3779], ["N", 0.0, 0.8333, 0.3779], ["N", 1.0, 0.3333, 0.3779], ["H", 0.3333, 1.0, 0.3553], ["H", 0.1667, 0.1667, 0.3553], ["H", 0.3333, 0.5, 0.3553], ["H", 0.5, 0.8333, 0.3553], ["H", 0.6667, 0.6667, 0.3553], ["H", 0.6667, 0.1667, 0.3553], ["H", 0.8333, 0.5, 0.3553], ["H", 0.0, 0.8333, 0.3553], ["H", 1.0, 0.3333, 0.3553], ["Ga", 0.9998, 0.5007, 0.0027], ["Ga", 0.1662, 0.8311, 0.0014], ["Ga", 0.9956, 0.9984, 0.0006], ["Ga", 0.1591, 0.3316, 0.9943], ["Ga", 0.3323, 0.6669, 0.0004], ["Ga", 0.3203, 0.1542, 0.9974], ["Ga", 0.4925, 0.4906, 0.9982], ["Ga", 0.6638, 0.8307, 0.9988], ["Ga", 0.5012, 0.002, 0.9987], ["Ga", 0.6662, 0.331, 0.0007], ["Ga", 0.833, 0.6634, 0.001], ["Ga", 0.8306, 0.1614, 0.0015], ["N", 0.1675, 0.6661, 0.0158], ["N", 0.3339, 0.9981, 0.0138], ["N", 0.1614, 0.1682, 0.0131], ["N", 0.328, 0.4961, 0.0121], ["N", 0.4995, 0.8341, 0.0135], ["N", 0.4933, 0.3242, 0.0125], ["N", 0.6616, 0.661, 0.0128], ["N", 0.828, 0.9941, 0.0151], ["N", 0.6653, 0.1647, 0.0149], ["N", 0.831, 0.4975, 0.0155], ["N", 0.9987, 0.8319, 0.0144], ["N", 0.9979, 0.3311, 0.0133], ["Ga", 0.1675, 0.6671, 0.0584], ["Ga", 0.3343, 0.0007, 0.0572], ["Ga", 0.1664, 0.1679, 0.0565], ["Ga", 0.332, 0.4986, 0.0563], ["Ga", 0.5004, 0.834, 0.0571], ["Ga", 0.4986, 0.3318, 0.0566], ["Ga", 0.6655, 0.6659, 0.0568], ["Ga", 0.8325, 0.9987, 0.0579], ["Ga", 0.6663, 0.1662, 0.0578], ["Ga", 0.8328, 0.4996, 0.0583], ["Ga", 0.9999, 0.8334, 0.0577], ["Ga", 0.0009, 0.3327, 0.0571], ["N", 0.0, 0.5, 0.0718], ["N", 0.1667, 0.8333, 0.0718], ["N", 0.0, 0.0, 0.0718], ["N", 0.1667, 0.3333, 0.0718], ["N", 0.3333, 0.6667, 0.0718], ["N", 0.3333, 0.1667, 0.0718], ["N", 0.5, 0.5, 0.0718], ["N", 0.6667, 0.8333, 0.0718], ["N", 0.5, 0.0, 0.0718], ["N", 0.6667, 0.3333, 0.0718], ["N", 0.8333, 0.6667, 0.0718], ["N", 0.8333, 0.1667, 0.0718], ["Ga", 0.0, 0.5, 0.1153], ["Ga", 0.1667, 0.8333, 0.1153], ["Ga", 0.0, 0.0, 0.1153], ["Ga", 0.1667, 0.3333, 0.1153], ["Ga", 0.3333, 0.6667, 0.1153], ["Ga", 0.3333, 0.1667, 0.1153], ["Ga", 0.5, 0.5, 0.1153], ["Ga", 0.6667, 0.8333, 0.1153], ["Ga", 0.5, 0.0, 0.1153], ["Ga", 0.6667, 0.3333, 0.1153], ["Ga", 0.8333, 0.6667, 0.1153], ["Ga", 0.8333, 0.1667, 0.1153], ["N", 0.1667, 0.6667, 0.1295], ["N", 0.3333, 1.0, 0.1295], ["N", 0.1667, 0.1667, 0.1295], ["N", 0.3333, 0.5, 0.1295], ["N", 0.5, 0.8333, 0.1295], ["N", 0.5, 0.3333, 0.1295], ["N", 0.6667, 0.6667, 0.1295], ["N", 0.8333, 1.0, 0.1295], ["N", 0.6667, 0.1667, 0.1295], ["N", 0.8333, 0.5, 0.1295], ["N", 0.0, 0.8333, 0.1295], ["N", 1.0, 0.3333, 0.1295], ["Ga", 0.1667, 0.6667, 0.1729], ["Ga", 0.3333, 1.0, 0.1729], ["Ga", 0.1667, 0.1667, 0.1729], ["Ga", 0.3333, 0.5, 0.1729], ["Ga", 0.5, 0.8333, 0.1729], ["Ga", 0.5, 0.3333, 0.1729], ["Ga", 0.6667, 0.6667, 0.1729], ["Ga", 0.8333, 1.0, 0.1729], ["Ga", 0.6667, 0.1667, 0.1729], ["Ga", 0.8333, 0.5, 0.1729], ["Ga", 0.0, 0.8333, 0.1729], ["Ga", 1.0, 0.3333, 0.1729], ["N", 0.0, 0.5, 0.1871], ["N", 0.1667, 0.8333, 0.1871], ["N", 0.0, 0.0, 0.1871], ["N", 0.1667, 0.3333, 0.1871], ["N", 0.3333, 0.6667, 0.1871], ["N", 0.3333, 0.1667, 0.1871], ["N", 0.5, 0.5, 0.1871], ["N", 0.6667, 0.8333, 0.1871], ["N", 0.5, 0.0, 0.1871], ["N", 0.6667, 0.3333, 0.1871], ["N", 0.8333, 0.6667, 0.1871], ["N", 0.8333, 0.1667, 0.1871], ["Ga", 0.0, 0.5, 0.2305], ["Ga", 0.1667, 0.8333, 0.2305], ["Ga", 0.0, 0.0, 0.2305], ["Ga", 0.1667, 0.3333, 0.2305], ["Ga", 0.3333, 0.6667, 0.2305], ["Ga", 0.3333, 0.1667, 0.2305], ["Ga", 0.5, 0.5, 0.2305], ["Ga", 0.6667, 0.8333, 0.2305], ["Ga", 0.5, 0.0, 0.2305], ["Ga", 0.6667, 0.3333, 0.2305], ["Ga", 0.8333, 0.6667, 0.2305], ["Ga", 0.8333, 0.1667, 0.2305], ["N", 0.1667, 0.6667, 0.2448], ["N", 0.3333, 1.0, 0.2448], ["N", 0.1667, 0.1667, 0.2448], ["N", 0.3333, 0.5, 0.2448], ["N", 0.5, 0.8333, 0.2448], ["N", 0.5, 0.3333, 0.2448], ["N", 0.6667, 0.6667, 0.2448], ["N", 0.8333, 1.0, 0.2448], ["N", 0.6667, 0.1667, 0.2448], ["N", 0.8333, 0.5, 0.2448], ["N", 0.0, 0.8333, 0.2448], ["N", 1.0, 0.3333, 0.2448], ["H", 0.3333, 1.0, 0.2674], ["H", 0.1667, 0.1667, 0.2674], ["H", 0.3333, 0.5, 0.2674], ["H", 0.5, 0.8333, 0.2674], ["H", 0.6667, 0.6667, 0.2674], ["H", 0.6667, 0.1667, 0.2674], ["H", 0.8333, 0.5, 0.2674], ["H", 0.0, 0.8333, 0.2674], ["H", 1.0, 0.3333, 0.2674], ["O", 0.8936, 0.3503, 0.924], ["Y", 0.1698, 0.6854, 0.6944], ["Y", 0.4755, 0.3744, 0.7428], ["Y", 0.3435, 0.052, 0.8634], ["Y", 0.9538, 0.7878, 0.7449], ["O", 0.4696, 0.0389, 0.6648], ["O", 0.6463, 0.0116, 0.7787], ["O", 0.8305, 0.8414, 0.9109], ["O", 0.7254, 0.3555, 0.7753], ["O", 0.06, 0.0931, 0.7668], ["O", 0.3784, 0.9024, 0.7821], ["Ti", 0.6303, 0.6956, 0.7906], ["O", 0.1692, 0.0197, 0.8331], ["O", 0.6936, 0.0115, 0.9119], ["Y", 0.609, 0.17, 0.8052], ["Ti", 0.0332, 0.0226, 0.8574], ["Ti", 0.294, 0.5602, 0.7508], ["O", 0.8669, 0.8778, 0.715], ["O", 0.9756, 0.2711, 0.7696], ["Y", 0.0574, 0.7743, 0.8217], ["O", 0.0616, 0.1801, 0.8275], ["O", 0.7258, 0.4989, 0.9114], ["O", 0.8293, 0.6392, 0.96], ["O", 0.8163, 0.1302, 0.9607], ["O", 0.0087, 0.671, 0.9151], ["Ti", 0.7941, 0.4781, 0.6896], ["O", 0.8052, 0.6117, 0.665], ["O", 0.995, 0.3198, 0.873], ["O", 0.9387, 0.6199, 0.7833], ["O", 0.2529, 0.8276, 0.8474], ["O", 0.563, 0.5109, 0.87], ["Y", 0.9546, 0.4514, 0.7534], ["O", 0.5231, 0.4405, 0.7912], ["Ti", 0.7481, 0.524, 0.7867], ["O", 0.3523, 0.4043, 0.8365], ["O", 0.4792, 0.5151, 0.6633], ["O", 0.9467, 0.828, 0.8544], ["O", 0.7076, 0.3301, 0.9603], ["O", 0.9501, 0.6028, 0.7189], ["O", 0.4842, 0.7041, 0.7707], ["Ti", 0.8408, 0.9978, 0.9327], ["O", 0.4817, 0.4683, 0.957], ["Y", 0.2483, 0.2057, 0.8021], ["Ti", 0.0515, 0.3447, 0.9127], ["Ti", 0.5196, 0.9093, 0.7477], ["O", 0.125, 0.8921, 0.7796], ["O", 0.2902, 0.8128, 0.9066], ["O", 0.0228, 0.5424, 0.9625], ["O", 0.5407, 0.0198, 0.8438], ["Y", 0.6552, 0.6414, 0.933], ["O", 0.9583, 0.9728, 0.9605], ["O", 0.3682, 0.1591, 0.7668], ["Y", 0.3145, 0.2888, 0.9314], ["Y", 0.0515, 0.384, 0.8282], ["O", 0.1774, 0.5582, 0.7789], ["O", 0.4331, 0.2127, 0.8264], ["O", 0.1653, 0.348, 0.6649], ["Ti", 0.2899, 0.9734, 0.7588], ["O", 0.2823, 0.235, 0.7135], ["O", 0.6504, 0.2101, 0.9], ["O", 0.296, 0.6117, 0.8533], ["O", 0.5347, 0.0314, 0.9572], ["Ti", 0.325, 0.3635, 0.6826], ["Y", 0.7271, 0.7548, 0.8617], ["Ti", 0.1765, 0.6849, 0.9389], ["Y", 0.6412, 0.1436, 0.6956], ["O", 0.5732, 0.7336, 0.8274], ["O", 0.0157, 0.0067, 0.6637], ["O", 0.8453, 0.1644, 0.6655], ["O", 0.3397, 0.2278, 0.6593], ["O", 0.1526, 0.3355, 0.9527], ["O", 0.1809, 0.8887, 0.7238], ["O", 0.8246, 0.225, 0.8222], ["Y", 0.4262, 0.8121, 0.8211], ["O", 0.3546, 0.7301, 0.7271], ["O", 0.2659, 0.3728, 0.7649], ["O", 0.1474, 0.0391, 0.8901], ["O", 0.4103, 0.5104, 0.7173], ["O", 0.1546, 0.5482, 0.908], ["O", 0.1654, 0.825, 0.9604], ["Ti", 0.6981, 0.1799, 0.9394], ["O", 0.0093, 0.4897, 0.6664], ["O", 0.1691, 0.8364, 0.6634], ["O", 0.2644, 0.3953, 0.8953], ["O", 0.6342, 0.9388, 0.7162], ["Ti", 0.5266, 0.4127, 0.832], ["O", 0.4333, 0.2467, 0.8938], ["Y", 0.2744, 0.0374, 0.6858], ["O", 0.6523, 0.8198, 0.9572], ["Ti", 0.0952, 0.2397, 0.7454], ["O", 0.7127, 0.3264, 0.6621], ["O", 0.3289, 0.6961, 0.9594], ["O", 0.0357, 0.5783, 0.8479], ["Ti", 0.1797, 0.6627, 0.8734], ["O", 0.7944, 0.8455, 0.786], ["Ti", 0.8724, 0.9864, 0.6868], ["Y", 0.77, 0.1358, 0.8684], ["O", 0.2645, 0.1138, 0.9583], ["O", 0.6359, 0.3862, 0.7119], ["O", 0.6649, 0.3574, 0.8476], ["Ti", 0.3897, 0.5208, 0.8718], ["O", 0.1282, 0.4552, 0.7222], ["O", 0.9877, 0.1705, 0.7098], ["O", 0.7043, 0.8593, 0.664], ["O", 0.72, 0.6058, 0.8209], ["Ti", 0.8749, 0.5198, 0.936], ["Y", 0.0607, 0.898, 0.9294], ["Ti", 0.9873, 0.3231, 0.6881], ["O", 0.4661, 0.0317, 0.7308], ["Ti", 0.6187, 0.3506, 0.8865], ["O", 0.5193, 0.6848, 0.8974], ["Y", 0.5132, 0.7111, 0.6917], ["Y", 0.8669, 0.0681, 0.7959], ["O", 0.3393, 0.6866, 0.6653], ["Y", 0.4928, 0.8402, 0.9265], ["O", 0.9748, 0.1405, 0.9115], ["O", 0.8508, 0.3246, 0.7115], ["O", 0.7097, 0.6125, 0.7575], ["O", 0.8353, 0.9856, 0.8524]]}, "structure_after_r2scan": {"lattice_angstrom": [[9.567, 5.524, 0.0], [-9.567, 5.524, 0.0], [0.0, 0.0, 45.061]], "sites_fractional": [["Ga", 0.0006, 0.5018, 0.6243], ["Ga", 0.1659, 0.8382, 0.6232], ["Ga", 0.9987, 0.0036, 0.6203], ["Ga", 0.1652, 0.336, 0.6219], ["Ga", 0.332, 0.6693, 0.6238], ["Ga", 0.3364, 0.1748, 0.6224], ["Ga", 0.5, 0.5042, 0.6222], ["Ga", 0.6722, 0.8384, 0.6229], ["Ga", 0.4988, 0.0003, 0.6242], ["Ga", 0.6716, 0.3343, 0.6231], ["Ga", 0.8313, 0.6628, 0.625], ["Ga", 0.8313, 0.1673, 0.624], ["N", 0.1655, 0.6697, 0.6094], ["N", 0.3335, 0.0052, 0.6091], ["N", 0.1676, 0.1708, 0.6078], ["N", 0.3312, 0.5024, 0.6082], ["N", 0.5018, 0.8338, 0.6093], ["N", 0.5055, 0.3388, 0.6091], ["N", 0.6689, 0.6695, 0.6093], ["N", 0.833, 0.0046, 0.6078], ["N", 0.6667, 0.1659, 0.6086], ["N", 0.8366, 0.5017, 0.6086], ["N", 0.9956, 0.8328, 0.6093], ["N", 0.9979, 0.3343, 0.6093], ["Ga", 0.1664, 0.6668, 0.5657], ["Ga", 0.3337, 0.0007, 0.5656], ["Ga", 0.1672, 0.1676, 0.5647], ["Ga", 0.333, 0.5008, 0.5651], ["Ga", 0.5003, 0.8335, 0.5658], ["Ga", 0.5013, 0.3342, 0.5654], ["Ga", 0.6676, 0.6673, 0.5656], ["Ga", 0.8326, 0.0009, 0.5648], ["Ga", 0.6667, 0.1663, 0.5655], ["Ga", 0.8341, 0.5004, 0.5655], ["Ga", 0.9989, 0.8322, 0.5656], ["Ga", 0.9991, 0.3334, 0.5655], ["N", 0.0, 0.5, 0.5508], ["N", 0.1667, 0.8333, 0.5508], ["N", 0.0, 0.0, 0.5508], ["N", 0.1667, 0.3333, 0.5508], ["N", 0.3333, 0.6667, 0.5508], ["N", 0.3333, 0.1667, 0.5508], ["N", 0.5, 0.5, 0.5508], ["N", 0.6667, 0.8333, 0.5508], ["N", 0.5, 0.0, 0.5508], ["N", 0.6667, 0.3333, 0.5508], ["N", 0.8333, 0.6667, 0.5508], ["N", 0.8333, 0.1667, 0.5508], ["Ga", 0.0, 0.5, 0.5074], ["Ga", 0.1667, 0.8333, 0.5074], ["Ga", 0.0, 0.0, 0.5074], ["Ga", 0.1667, 0.3333, 0.5074], ["Ga", 0.3333, 0.6667, 0.5074], ["Ga", 0.3333, 0.1667, 0.5074], ["Ga", 0.5, 0.5, 0.5074], ["Ga", 0.6667, 0.8333, 0.5074], ["Ga", 0.5, 0.0, 0.5074], ["Ga", 0.6667, 0.3333, 0.5074], ["Ga", 0.8333, 0.6667, 0.5074], ["Ga", 0.8333, 0.1667, 0.5074], ["N", 0.1667, 0.6667, 0.4932], ["N", 0.3333, 1.0, 0.4932], ["N", 0.1667, 0.1667, 0.4932], ["N", 0.3333, 0.5, 0.4932], ["N", 0.5, 0.8333, 0.4932], ["N", 0.5, 0.3333, 0.4932], ["N", 0.6667, 0.6667, 0.4932], ["N", 0.8333, 1.0, 0.4932], ["N", 0.6667, 0.1667, 0.4932], ["N", 0.8333, 0.5, 0.4932], ["N", 0.0, 0.8333, 0.4932], ["N", 1.0, 0.3333, 0.4932], ["Ga", 0.1667, 0.6667, 0.4497], ["Ga", 0.3333, 1.0, 0.4497], ["Ga", 0.1667, 0.1667, 0.4497], ["Ga", 0.3333, 0.5, 0.4497], ["Ga", 0.5, 0.8333, 0.4497], ["Ga", 0.5, 0.3333, 0.4497], ["Ga", 0.6667, 0.6667, 0.4497], ["Ga", 0.8333, 1.0, 0.4497], ["Ga", 0.6667, 0.1667, 0.4497], ["Ga", 0.8333, 0.5, 0.4497], ["Ga", 0.0, 0.8333, 0.4497], ["Ga", 1.0, 0.3333, 0.4497], ["N", 0.0, 0.5, 0.4355], ["N", 0.1667, 0.8333, 0.4355], ["N", 0.0, 0.0, 0.4355], ["N", 0.1667, 0.3333, 0.4355], ["N", 0.3333, 0.6667, 0.4355], ["N", 0.3333, 0.1667, 0.4355], ["N", 0.5, 0.5, 0.4355], ["N", 0.6667, 0.8333, 0.4355], ["N", 0.5, 0.0, 0.4355], ["N", 0.6667, 0.3333, 0.4355], ["N", 0.8333, 0.6667, 0.4355], ["N", 0.8333, 0.1667, 0.4355], ["Ga", 0.0, 0.5, 0.3921], ["Ga", 0.1667, 0.8333, 0.3921], ["Ga", 0.0, 0.0, 0.3921], ["Ga", 0.1667, 0.3333, 0.3921], ["Ga", 0.3333, 0.6667, 0.3921], ["Ga", 0.3333, 0.1667, 0.3921], ["Ga", 0.5, 0.5, 0.3921], ["Ga", 0.6667, 0.8333, 0.3921], ["Ga", 0.5, 0.0, 0.3921], ["Ga", 0.6667, 0.3333, 0.3921], ["Ga", 0.8333, 0.6667, 0.3921], ["Ga", 0.8333, 0.1667, 0.3921], ["N", 0.1667, 0.6667, 0.3779], ["N", 0.3333, 1.0, 0.3779], ["N", 0.1667, 0.1667, 0.3779], ["N", 0.3333, 0.5, 0.3779], ["N", 0.5, 0.8333, 0.3779], ["N", 0.5, 0.3333, 0.3779], ["N", 0.6667, 0.6667, 0.3779], ["N", 0.8333, 1.0, 0.3779], ["N", 0.6667, 0.1667, 0.3779], ["N", 0.8333, 0.5, 0.3779], ["N", 0.0, 0.8333, 0.3779], ["N", 1.0, 0.3333, 0.3779], ["H", 0.3333, 1.0, 0.3553], ["H", 0.1667, 0.1667, 0.3553], ["H", 0.3333, 0.5, 0.3553], ["H", 0.5, 0.8333, 0.3553], ["H", 0.6667, 0.6667, 0.3553], ["H", 0.6667, 0.1667, 0.3553], ["H", 0.8333, 0.5, 0.3553], ["H", 0.0, 0.8333, 0.3553], ["H", 1.0, 0.3333, 0.3553], ["Ga", 0.0031, 0.5016, 0.0024], ["Ga", 0.1688, 0.8316, 0.0014], ["Ga", 0.9982, 0.9988, 0.0006], ["Ga", 0.1624, 0.332, 0.9942], ["Ga", 0.3345, 0.6675, 0.0003], ["Ga", 0.3235, 0.1549, 0.9974], ["Ga", 0.4957, 0.4914, 0.9982], ["Ga", 0.6664, 0.8309, 0.9989], ["Ga", 0.5036, 0.0026, 0.9986], ["Ga", 0.6696, 0.3315, 0.0005], ["Ga", 0.8355, 0.6633, 0.001], ["Ga", 0.8332, 0.1617, 0.0015], ["N", 0.1701, 0.667, 0.0158], ["N", 0.3364, 0.9986, 0.0138], ["N", 0.1643, 0.1687, 0.013], ["N", 0.3306, 0.4967, 0.012], ["N", 0.5021, 0.8348, 0.0133], ["N", 0.4967, 0.3249, 0.0124], ["N", 0.6643, 0.6614, 0.0128], ["N", 0.8306, 0.9945, 0.015], ["N", 0.6679, 0.165, 0.0148], ["N", 0.834, 0.4976, 0.0154], ["N", 0.0011, 0.8324, 0.0143], ["N", 0.0009, 0.3316, 0.013], ["Ga", 0.1677, 0.6672, 0.0584], ["Ga", 0.3346, 0.0007, 0.0572], ["Ga", 0.1668, 0.1681, 0.0565], ["Ga", 0.3322, 0.4987, 0.0563], ["Ga", 0.5006, 0.8342, 0.057], ["Ga", 0.4991, 0.3317, 0.0566], ["Ga", 0.6658, 0.6659, 0.0569], ["Ga", 0.8327, 0.9988, 0.0579], ["Ga", 0.6665, 0.1662, 0.0577], ["Ga", 0.8331, 0.4995, 0.0582], ["Ga", 0.0002, 0.8335, 0.0577], ["Ga", 0.0013, 0.3328, 0.057], ["N", 0.0, 0.5, 0.0718], ["N", 0.1667, 0.8333, 0.0718], ["N", 0.0, 0.0, 0.0718], ["N", 0.1667, 0.3333, 0.0718], ["N", 0.3333, 0.6667, 0.0718], ["N", 0.3333, 0.1667, 0.0718], ["N", 0.5, 0.5, 0.0718], ["N", 0.6667, 0.8333, 0.0718], ["N", 0.5, 0.0, 0.0718], ["N", 0.6667, 0.3333, 0.0718], ["N", 0.8333, 0.6667, 0.0718], ["N", 0.8333, 0.1667, 0.0718], ["Ga", 0.0, 0.5, 0.1153], ["Ga", 0.1667, 0.8333, 0.1153], ["Ga", 0.0, 0.0, 0.1153], ["Ga", 0.1667, 0.3333, 0.1153], ["Ga", 0.3333, 0.6667, 0.1153], ["Ga", 0.3333, 0.1667, 0.1153], ["Ga", 0.5, 0.5, 0.1153], ["Ga", 0.6667, 0.8333, 0.1153], ["Ga", 0.5, 0.0, 0.1153], ["Ga", 0.6667, 0.3333, 0.1153], ["Ga", 0.8333, 0.6667, 0.1153], ["Ga", 0.8333, 0.1667, 0.1153], ["N", 0.1667, 0.6667, 0.1295], ["N", 0.3333, 1.0, 0.1295], ["N", 0.1667, 0.1667, 0.1295], ["N", 0.3333, 0.5, 0.1295], ["N", 0.5, 0.8333, 0.1295], ["N", 0.5, 0.3333, 0.1295], ["N", 0.6667, 0.6667, 0.1295], ["N", 0.8333, 1.0, 0.1295], ["N", 0.6667, 0.1667, 0.1295], ["N", 0.8333, 0.5, 0.1295], ["N", 0.0, 0.8333, 0.1295], ["N", 1.0, 0.3333, 0.1295], ["Ga", 0.1667, 0.6667, 0.1729], ["Ga", 0.3333, 1.0, 0.1729], ["Ga", 0.1667, 0.1667, 0.1729], ["Ga", 0.3333, 0.5, 0.1729], ["Ga", 0.5, 0.8333, 0.1729], ["Ga", 0.5, 0.3333, 0.1729], ["Ga", 0.6667, 0.6667, 0.1729], ["Ga", 0.8333, 1.0, 0.1729], ["Ga", 0.6667, 0.1667, 0.1729], ["Ga", 0.8333, 0.5, 0.1729], ["Ga", 0.0, 0.8333, 0.1729], ["Ga", 1.0, 0.3333, 0.1729], ["N", 0.0, 0.5, 0.1871], ["N", 0.1667, 0.8333, 0.1871], ["N", 0.0, 0.0, 0.1871], ["N", 0.1667, 0.3333, 0.1871], ["N", 0.3333, 0.6667, 0.1871], ["N", 0.3333, 0.1667, 0.1871], ["N", 0.5, 0.5, 0.1871], ["N", 0.6667, 0.8333, 0.1871], ["N", 0.5, 0.0, 0.1871], ["N", 0.6667, 0.3333, 0.1871], ["N", 0.8333, 0.6667, 0.1871], ["N", 0.8333, 0.1667, 0.1871], ["Ga", 0.0, 0.5, 0.2305], ["Ga", 0.1667, 0.8333, 0.2305], ["Ga", 0.0, 0.0, 0.2305], ["Ga", 0.1667, 0.3333, 0.2305], ["Ga", 0.3333, 0.6667, 0.2305], ["Ga", 0.3333, 0.1667, 0.2305], ["Ga", 0.5, 0.5, 0.2305], ["Ga", 0.6667, 0.8333, 0.2305], ["Ga", 0.5, 0.0, 0.2305], ["Ga", 0.6667, 0.3333, 0.2305], ["Ga", 0.8333, 0.6667, 0.2305], ["Ga", 0.8333, 0.1667, 0.2305], ["N", 0.1667, 0.6667, 0.2448], ["N", 0.3333, 1.0, 0.2448], ["N", 0.1667, 0.1667, 0.2448], ["N", 0.3333, 0.5, 0.2448], ["N", 0.5, 0.8333, 0.2448], ["N", 0.5, 0.3333, 0.2448], ["N", 0.6667, 0.6667, 0.2448], ["N", 0.8333, 1.0, 0.2448], ["N", 0.6667, 0.1667, 0.2448], ["N", 0.8333, 0.5, 0.2448], ["N", 0.0, 0.8333, 0.2448], ["N", 1.0, 0.3333, 0.2448], ["H", 0.3333, 1.0, 0.2674], ["H", 0.1667, 0.1667, 0.2674], ["H", 0.3333, 0.5, 0.2674], ["H", 0.5, 0.8333, 0.2674], ["H", 0.6667, 0.6667, 0.2674], ["H", 0.6667, 0.1667, 0.2674], ["H", 0.8333, 0.5, 0.2674], ["H", 0.0, 0.8333, 0.2674], ["H", 1.0, 0.3333, 0.2674], ["O", 0.9026, 0.3529, 0.9231], ["Y", 0.1744, 0.703, 0.6939], ["Y", 0.4714, 0.3749, 0.7422], ["Y", 0.3564, 0.0516, 0.8646], ["Y", 0.9562, 0.79, 0.7472], ["O", 0.5039, 0.0045, 0.664], ["O", 0.6495, 0.0033, 0.783], ["O", 0.8391, 0.8436, 0.9108], ["O", 0.7441, 0.3571, 0.7758], ["O", 0.0683, 0.0993, 0.7666], ["O", 0.3788, 0.8897, 0.7816], ["Ti", 0.6507, 0.711, 0.7902], ["O", 0.1821, 0.0173, 0.8329], ["O", 0.6976, 0.0111, 0.9123], ["Y", 0.6303, 0.1815, 0.8082], ["Ti", 0.0454, 0.0206, 0.8564], ["Ti", 0.3052, 0.5667, 0.7516], ["O", 0.9286, 0.91, 0.7116], ["O", 0.9863, 0.2794, 0.7719], ["Y", 0.0763, 0.7766, 0.8207], ["O", 0.0762, 0.1797, 0.8271], ["O", 0.7335, 0.5006, 0.9111], ["O", 0.8342, 0.6391, 0.9602], ["O", 0.8211, 0.132, 0.9607], ["O", 0.0134, 0.6722, 0.9157], ["Ti", 0.7957, 0.4824, 0.6901], ["O", 0.8115, 0.6167, 0.665], ["O", 0.0175, 0.3286, 0.8725], ["O", 0.9397, 0.6241, 0.7838], ["O", 0.2674, 0.83, 0.8478], ["O", 0.5729, 0.5119, 0.8691], ["Y", 0.962, 0.4569, 0.7538], ["O", 0.5269, 0.407, 0.7903], ["Ti", 0.7479, 0.5192, 0.786], ["O", 0.3621, 0.4077, 0.8354], ["O", 0.4733, 0.5125, 0.6626], ["O", 0.9552, 0.824, 0.8521], ["O", 0.7125, 0.33, 0.9601], ["O", 0.9551, 0.6103, 0.7194], ["O", 0.4921, 0.6992, 0.7707], ["Ti", 0.8461, 0.9988, 0.9327], ["O", 0.4892, 0.4708, 0.957], ["Y", 0.2576, 0.1984, 0.8008], ["Ti", 0.0631, 0.3502, 0.9128], ["Ti", 0.5355, 0.9088, 0.749], ["O", 0.1353, 0.8965, 0.779], ["O", 0.299, 0.8147, 0.9067], ["O", 0.0292, 0.5424, 0.9623], ["O", 0.5521, 0.0272, 0.8456], ["Y", 0.6639, 0.6423, 0.9333], ["O", 0.9658, 0.9772, 0.9603], ["O", 0.3668, 0.1539, 0.7632], ["Y", 0.3258, 0.2919, 0.9314], ["Y", 0.0692, 0.3847, 0.8264], ["O", 0.1829, 0.5636, 0.7782], ["O", 0.4395, 0.2059, 0.8275], ["O", 0.164, 0.3477, 0.6645], ["Ti", 0.3003, 0.9694, 0.7575], ["O", 0.2536, 0.2391, 0.7154], ["O", 0.6621, 0.2142, 0.8996], ["O", 0.3171, 0.6183, 0.8527], ["O", 0.5387, 0.0311, 0.957], ["Ti", 0.3212, 0.3646, 0.6823], ["Y", 0.7391, 0.7571, 0.8618], ["Ti", 0.1836, 0.689, 0.9383], ["Y", 0.6389, 0.143, 0.6945], ["O", 0.6029, 0.7604, 0.8264], ["O", 0.996, 0.0241, 0.6611], ["O", 0.8423, 0.1647, 0.6665], ["O", 0.3235, 0.21, 0.6628], ["O", 0.1598, 0.335, 0.9523], ["O", 0.1873, 0.89, 0.7234], ["O", 0.8398, 0.227, 0.8241], ["Y", 0.448, 0.8272, 0.8212], ["O", 0.3634, 0.7341, 0.7269], ["O", 0.2748, 0.3804, 0.7659], ["O", 0.1547, 0.0371, 0.8899], ["O", 0.4088, 0.5123, 0.7164], ["O", 0.1641, 0.5526, 0.9076], ["O", 0.1707, 0.8266, 0.9605], ["Ti", 0.7011, 0.1785, 0.9393], ["O", 0.0078, 0.4926, 0.6665], ["O", 0.1599, 0.8504, 0.6638], ["O", 0.2772, 0.3978, 0.8953], ["O", 0.6581, 0.9327, 0.7183], ["Ti", 0.529, 0.4057, 0.8313], ["O", 0.4448, 0.251, 0.8935], ["Y", 0.1597, 0.0221, 0.6896], ["O", 0.6594, 0.8204, 0.9573], ["Ti", 0.1026, 0.246, 0.7453], ["O", 0.704, 0.3276, 0.6629], ["O", 0.3329, 0.6955, 0.9593], ["O", 0.0562, 0.5793, 0.8458], ["Ti", 0.1966, 0.6635, 0.872], ["O", 0.8167, 0.8547, 0.7821], ["Ti", 0.856, 0.9909, 0.6882], ["Y", 0.7969, 0.1436, 0.8707], ["O", 0.2729, 0.1164, 0.9581], ["O", 0.638, 0.4024, 0.7124], ["O", 0.6775, 0.3633, 0.8465], ["Ti", 0.403, 0.5228, 0.8718], ["O", 0.1274, 0.452, 0.7217], ["O", 0.9769, 0.1727, 0.7117], ["O", 0.7036, 0.8542, 0.6645], ["O", 0.711, 0.6057, 0.8185], ["Ti", 0.8818, 0.5195, 0.9362], ["Y", 0.0673, 0.9005, 0.9295], ["Ti", 0.9906, 0.3336, 0.69], ["O", 0.49, 0.0313, 0.7335], ["Ti", 0.6299, 0.3537, 0.8859], ["O", 0.5312, 0.6856, 0.8974], ["Y", 0.5047, 0.7124, 0.6905], ["Y", 0.879, 0.072, 0.7967], ["O", 0.3284, 0.6813, 0.6646], ["Y", 0.4993, 0.8373, 0.9267], ["O", 0.9732, 0.142, 0.9105], ["O", 0.8498, 0.3334, 0.7117], ["O", 0.7071, 0.6106, 0.758], ["O", 0.8515, 0.9884, 0.8522]]}, "definitions": "The barrier for holes is the channel's valence edge less the insulator's, and that for electrons is the insulator's conduction edge less the channel's. By our own rule, the glass's valence edge passes over one filled level for every 20 anions, which in oxides usually puts it 0.2 to 0.7 eV under the highest, and with nitrogen can put it further. Its conduction edge passes over up to as many empty levels that are spread over fewer than ten atoms.", "run_times": ["r²SCAN and HSE06 on the channel's crystal (4 atoms): 11 s on 16 vCPUs (Intel Xeon).", "melt, quench and vibrations of the glass with PET-MAD, 6 runs (99 atoms): 2,020 to 2,360 s each on 4 vCPUs (AMD EPYC).", "r²SCAN relaxation of the glass in the DFT code, 6 runs (99 atoms): 101 to 805 s each on 16 vCPUs (AMD EPYC, Intel Xeon).", "levels of the glass in the DFT code, once with HSE06 and twice with dielectric-dependent PBE0, 6 runs (99 atoms): 215 to 1,195 s each on 16 vCPUs (AMD EPYC, Intel Xeon).", "melt and quench of the insulator on the channel with PET-MAD, 10 runs (287 atoms): 691 to 1,631 s each on 16 vCPUs (AMD EPYC, Intel Xeon).", "r²SCAN relaxation of the stack in the DFT code, 10 runs (377 atoms): 365 to 616 s each on 16 vCPUs (AMD EPYC, Intel Xeon)."]}